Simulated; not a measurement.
{"formula": "NH4PH2Se2", "space_group": "Cmme", "property": "band gap", "method": {"name": "HSE06, without phonons or spin–orbit coupling, but for the values that name the coupling", "program": "dft", "known_error": ""}, "notes": ["Coordinates of k are in the reciprocal axes of the conventional cell."], "values": {"band_gap_eV": 2.83, "gap_type": "indirect", "valence_top_at": "zone-boundary point k = (0, 1, 0)", "conduction_bottom_at": "Γ", "least_direct_gap_eV": 2.92, "least_direct_gap_at": "Γ", "band_gap_with_spin_orbit_eV": 2.83}, "structure": {"cell": {"a": 9.033, "b": 14.168, "c": 4.281}, "sites": [["N", "4a", 0.25, 0, 0], ["H", "8n", 0.1198, 0.25, 0.0608], ["H", "16o", 0.1845, 0.0421, 0.8606], ["P", "4g", 0, 0.25, 0.272], ["Se", "8m", 0, 0.1156, 0.5119]], "relaxed_in": "r²SCAN+rVV10", "starting_structure": "a calculated one, made by putting other elements into a structure from the Materials Project or the Crystallography Open Database and relaxing it with the learned potential PET-OMat"}, "ground_state": {"method": "r²SCAN+rVV10", "program": "dft", "energy_above_hull_meV_per_atom": 0, "band_gap_eV": 2.25, "magnetic_order": "none"}, "notes_on_the_results": {"notes": ["Spin–orbit coupling doesn't change the gap in r²SCAN on this structure, and so is taken not to change HSE06's."]}, "run_times": {"this_property": ["HSE06 single point with band energies (20 atoms, 54 k-points, bands at 6 k-points): 24 s on 16 vCPUs (Intel Xeon).", "r²SCAN single point, 2 runs (20 atoms): 9 s (32 k-points) and 17 s (144 k-points) on 4 vCPUs (Intel Xeon).", "r²SCAN single point with band energies (20 atoms, 32 k-points, bands at 64 k-points): 8 s on 16 vCPUs (Intel Xeon).", "r²SCAN single point with band energies (20 atoms, 32 k-points, bands at 26 k-points): 13 s on 4 vCPUs (Intel Xeon).", "r²SCAN+SOC single point with band energies (20 atoms, 32 k-points, with a search for the band edges over many further k-points): 8 s on 16 vCPUs (Intel Xeon).", "Together these used 13 vCPU-minutes.", "Of these, the runs added for a study of the band edges with spin–orbit coupling (methods run: r²SCAN, r²SCAN+SOC) used 6.9 vCPU-minutes.", "A calculation may also rest on runs that weren't added for it."]}}